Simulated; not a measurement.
{"formula": "AgMgAsO4", "space_group": "I-4", "property": "second-order optical susceptibility", "method": {"name": "r²SCAN perturbation theory to third order, for the electrons at low frequency with the ions held", "program": "The DFT code, with our own scripts for the figures over directions", "known_error": "In our tests on 17 crystals with gaps over 1.5 eV in r²SCAN, a main entry was typically 15% from the one measured with infrared light and at worst 3 times it, in NaNO₂, and small entries were far rougher."}, "notes": ["The response has local fields but no excitons, and keeps r²SCAN's own gap, which is about 2.2 eV on its k-mesh, though a mesh can miss the band edges.", "d is half of χ⁽²⁾, in Voigt's notation with x, y and z along a, b and c. Symmetry, and Kleinman's at low frequency, gives the entries that aren't listed, and all change sign in the inverted crystal.", "A powder's d is Kurtz and Perry's root mean square over orientations, which ignores phase matching. The largest d is a size, without its sign.", "Miller's ratio is the powder's d over the cube of the mean linear susceptibility.", "The remaining notes are on the crystal's structure and ground state.", "r²SCAN puts Cu's and Ag's filled d levels too high, so such a compound's gap is typically 0.8 to 1.5 eV too narrow, and can close."], "values": {"powder_d_pm_per_V": 0.68, "largest_d_with_pump_and_harmonic_polarised_alike_pm_per_V": 0.93, "light_polarised_for_that_d": "at θ = 55° from z and φ = −26° from x", "d_pm_per_V": {"d14": 0.63, "d31": -0.49}, "refractive_indices_for_light_polarised": {"across c": 1.688, "along c": 1.699}, "miller_ratio_pm_per_V": 0.105}, "structure": {"cell": {"a": 5.25, "c": 7.857}, "sites": [["Ag", "2a", 0, 0, 0], ["Mg", "2b", 0, 0, 0.5], ["As", "2c", 0, 0.5, 0.25], ["O", "8g", 0.1494, 0.2806, 0.3713]], "relaxed_in": "r²SCAN", "starting_structure": "a calculated one from the Alexandria database"}, "ground_state": {"method": "r²SCAN", "program": "dft", "energy_above_hull_meV_per_atom": 55, "magnetic_order": "none"}, "run_times": {"this_property": ["r²SCAN DFPT Raman tensors and χ⁽²⁾ with their ground state (7 atoms, 5×5×5 k-mesh, further k-points of its own for the field's response): 47 s on 16 vCPUs (AMD EPYC)."]}}